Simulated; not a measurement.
{"formula": "Rh6IrCu", "space_group": "P4/mmm", "property": "relaxed structure and formation energy", "method": {"name": "r²SCAN", "program": "dft", "known_error": "On alloys and other crystals with few anions or none in our tests, it missed measured formation enthalpies by 0.05 eV per atom and volumes by 1.5% on average. Its competing phases and elements may have used any of our builds. Put on one zero, their energies agreed within 0.13 meV per atom in nine of ten, but about one magnetic run in fifty ended in another state."}, "notes": ["A learned potential took the relaxation's first steps, and DFT finished it. No distortion of lower symmetry was looked for, except any that an order of spins or orbitals brings, so the crystal may be unstable against one.", "The values with spin–orbit coupling rest on a further run, with no atom moved. All the others leave it out.", "The hull is built from a list of measured and predicted phases of these elements, in the same method. Most of those were relaxed by a learned potential and then loosely by DFT, which in a few left the potential's cell as it was.", "In our tests the cohesive energies of 22 transition metals missed by 0.4 eV per atom on average, and a compound carries its elements' errors in proportion.", "The states at the Fermi level are averaged over about 0.1 eV.", "A label such as Rh1 counts that element's sites, in the structure's order.", "The formation energy is relative to fcc Rh, fcc Ir and fcc Cu.", "Our list of phases has no other structure of this formula, so none was compared."], "values": {"formation_energy_eV_per_atom": 0.019, "energy_above_hull_meV_per_atom": 31, "cohesive_energy_eV_per_atom": 5.44, "band_gap_eV": 0.0, "states_at_fermi_level_per_eV_per_atom": 1.27, "unenhanced_sommerfeld_coefficient_mJ_per_K2_per_mol_of_atoms": 3.0, "density_g_per_cm3": 13.36, "volume_Å3_per_atom": 13.57, "magnetic_order": "none", "formation_energy_with_spin_orbit_eV_per_atom": 0.015, "band_gap_with_spin_orbit_eV": 0.0, "states_at_fermi_level_with_spin_orbit_per_eV_per_atom": 1.29, "dimensions_of_bonding": 3, "is_polar": false, "nearest_neighbours_Å": {"Rh–Ir": 2.67, "Rh–Rh": 2.67, "Rh–Cu": 2.68}, "neighbours": {"Rh1": "8 Rh at 2.67 Å and 4 Ir at 2.68 Å [cuboctahedron]", "Rh2": "8 Rh at 2.68 Å and 4 Cu at 2.68 Å [cuboctahedron]", "Rh3": "8 Rh (2 at 2.67 and 6 at 2.68 Å), 2 Ir at 2.67 Å and 2 Cu at 2.68 Å [cuboctahedron]", "Ir": "12 Rh (8 at 2.67 and 4 at 2.68 Å) [cuboctahedron]", "Cu": "12 Rh at 2.68 Å [cuboctahedron]"}, "shortest_distances_of_other_pairs_Å": {"Ir–Cu": 3.77, "Ir–Ir": 3.79, "Cu–Cu": 3.79}, "lowest_mixture_of_other_formulas": [{"formula": "Rh4Ir", "space_group": "I4/m", "share_of_atoms": 0.625, "formation_energy_eV_per_atom": -0.018, "structure_is_from": "Alexandria"}, {"formula": "Rh", "share_of_atoms": 0.25}, {"formula": "Cu", "share_of_atoms": 0.125}], "energy_above_that_mixture_meV_per_atom": 31}, "structure": {"cell": {"a": 3.792, "c": 7.548}, "sites": [["Rh", "1a", 0, 0, 0], ["Rh", "1b", 0, 0, 0.5], ["Rh", "4i", 0, 0.5, 0.2498], ["Ir", "1c", 0.5, 0.5, 0], ["Cu", "1d", 0.5, 0.5, 0.5]], "relaxed_in": "r²SCAN", "before_relaxation": {"source": "a calculated one from the Alexandria database", "space_group": "P4/mmm", "cell": {"a": 3.839, "c": 7.64}, "sites": [["Rh", "1a", 0, 0, 0], ["Rh", "1b", 0, 0, 0.5], ["Rh", "4i", 0, 0.5, 0.2494], ["Ir", "1c", 0.5, 0.5, 0], ["Cu", "1d", 0.5, 0.5, 0.5]]}}, "notes_on_the_results": {"notes": ["No lower state came from starting with parallel or opposed spins. The first, coarse run had moments, which died in the relaxation."]}, "run_times": {"relaxation_and_ground_state": ["The learned potential PET-MAD, first guess at the structure, which DFT may not use (8 atoms): 14 s on 4 vCPUs (AMD EPYC).", "r²SCAN single point, 17 runs: from 6 s (8 atoms, 300 k-points, light settings) to 22 s (16 atoms, 150 k-points, spin-polarised, light settings) on 4 vCPUs, summing to 4.0 min.", "r²SCAN single point, 2 runs (16 atoms, 192 k-points, spin-polarised, light settings): 12 to 13 s each on 16 vCPUs (AMD EPYC).", "r²SCAN relaxation, 3 runs (8 atoms, 4 steps): from 7 s (810 k-points) to 13 s (384 k-points, spin-polarised) on 16 vCPUs (AMD EPYC), summing to 32 s.", "r²SCAN single point with band energies (8 atoms, 432 k-points, bands at 175 k-points): 19 s on 4 vCPUs (Intel Xeon).", "r²SCAN single point with density of states (8 atoms, 216 k-points, 1,728-point k-mesh for the density of states): 19 s on 4 vCPUs (Intel Xeon).", "r²SCAN+SOC single point with density of states (8 atoms, 216 k-points, 1,728-point k-mesh for the density of states): 25 s on 16 vCPUs (Intel Xeon).", "Together these used 41 vCPU-minutes."]}}